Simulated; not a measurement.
{"formula": "PmPaSe4", "space_group": "C2/m", "property": "relaxed structure and formation energy", "method": {"name": "r²SCAN+rVV10", "program": "Our DFT code, and our DFT code for spin–orbit coupling", "known_error": "On compounds of Pa to Cm in our tests, with or without rVV10, it missed over 50 measured formation enthalpies by 0.07 to 0.08 eV per atom and 147 volumes by 2.2% on average. Its competing phases and elements may have used any of our builds. Put on one zero, their energies agreed within 0.13 meV per atom in nine of ten, but about one magnetic run in fifty ended in another state."}, "notes": ["A learned potential took the relaxation's first steps, and DFT finished it. No distortion of lower symmetry was looked for, except any that an order of spins or orbitals brings, so the crystal may be unstable against one.", "The values with spin–orbit coupling rest on a further run, with no atom moved. All the others leave it out. With Pa to Cm we haven't tested the coupling's effect on the formation energy against measurement, and it can differ much between functionals and between programs.", "The hull is built from a list of measured and predicted phases of these elements, in the same method. Most of those were relaxed by a learned potential and then loosely by DFT, which in a few left the potential's cell as it was.", "The density takes Pm's mass number as 145.", "A label such as Se1 counts that element's sites, in the structure's order.", "Our list of phases has no other structure of this formula, so none was compared.", "Few compounds of Pa have been made, so a missing competing phase is likelier than usual.", "Pm is calculated as trivalent, with its 4f electrons held in the core, so their moment and levels are left out. Its PAW file is pslibrary's, regenerated with an added f projector that was set by agreement with VASP.", "The gap in r²SCAN+rVV10 is typically 20 to 30% too narrow, by our tests.", "With spin–orbit coupling a gap in r²SCAN+rVV10 is usually too narrow, so it needn't be nearer the real one than the gap without."], "values": {"formation_energy_eV_per_atom": -1.748, "energy_above_hull_meV_per_atom": 53, "band_gap_eV": 1.16, "gap_is_direct": true, "least_direct_gap_eV": 1.16, "density_g_per_cm3": 6.15, "volume_Å3_per_atom": 31.11, "magnetic_order_without_4f_moments": "none", "formation_energy_with_spin_orbit_eV_per_atom": -1.762, "band_gap_with_spin_orbit_eV": 0.98, "least_direct_gap_with_spin_orbit_eV": 1.03, "dimensions_of_bonding": 2, "is_polar": false, "nearest_neighbours_Å": {"Pa–Se": 2.73, "Pm–Se": 2.92}, "neighbours": {"Pm": "6 Se (4 at 2.92 and 2 at 2.95 Å) [PmSe₆ octahedron, angles 83 to 97°]", "Pa": "6 Se (2 at 2.73 and 4 at 2.81 Å) [PaSe₆ octahedron, angles 83 to 97°]", "Se1": "2 Pa at 2.81 Å and 1 Pm at 2.95 Å", "Se2": "1 Pa at 2.73 Å and 2 Pm at 2.92 Å"}, "lowest_mixture_of_other_formulas": [{"formula": "Pa2Se5", "space_group": "C2/c", "share_of_atoms": 0.583, "formation_energy_eV_per_atom": -1.496, "structure_is_from": "Alexandria"}, {"formula": "Pm2Se3", "space_group": "Pnma", "share_of_atoms": 0.417, "formation_energy_eV_per_atom": -2.23, "structure_is_from": "the Materials Project"}], "energy_above_that_mixture_meV_per_atom": 53}, "structure": {"cell": {"a": 14.178, "b": 4.212, "c": 7.23, "beta": 120.16}, "sites": [["Pm", "2a", 0, 0, 0], ["Pa", "2d", 0, 0.5, 0.5], ["Se", "4i", 0.1238, 0, 0.4726], ["Se", "4i", 0.377, 0, 0.0641]], "relaxed_in": "r²SCAN+rVV10", "before_relaxation": {"source": "a calculated one from the Alexandria database", "space_group": "C2/m", "cell": {"a": 15.187, "b": 4.247, "c": 7.288, "beta": 116.99}, "sites": [["Pm", "2a", 0, 0, 0], ["Pa", "2d", 0, 0.5, 0.5], ["Se", "4i", 0.1118, 0, 0.4569], ["Se", "4i", 0.3881, 0, 0.0796]]}}, "notes_on_the_results": {"notes": ["Through its 6 Se, Pm shares edges with 2 Pm and 4 Pa. Through its 6 Se, Pa shares edges with 4 Pm and 2 Pa.", "The strongest bonds, judged by their lengths, form layers, and the shortest contact between those is Se–Se at 3.86 Å.", "The formation energy is relative to double hcp Pm, tetragonal Pa and trigonal Se.", "Formation energies here have false steps from one lanthanide to the next. The energy above the hull mostly cancels these steps. These calculations overstate the lanthanides' contraction. In our r²SCAN tests against measured cells, insulators' volumes were typically 2% too large with Pr or Nd and 1 to 2% too small with Dy to Tm, against 0.5% too large with Y, La or Lu.", "Promethium and protactinium have no stable isotopes, so this crystal is radioactive.", "No moments survive from a start with parallel spins.", "The band gap is direct, at the zone-boundary point k = (0, 0, 0.5). Here k is in the reciprocal axes of the conventional cell.", "The earlier builds can't add it with PAW files that hold 4f electrons in the core. The two runs' gaps are 0.99 eV with the coupling and 1.17 eV without it, and the gap that is given adds that change to the ground state's own."]}, "run_times": {"relaxation_and_ground_state": ["The learned potential PET-OMat, first guess at the structure, which DFT may not use (6 atoms): 9 s on 4 vCPUs (Intel Xeon).", "Our DFT code, r²SCAN+rVV10 single point (6 atoms, 48 k-points, spin-polarised): 21 s on 4 vCPUs (Intel Xeon).", "Our DFT code, r²SCAN+rVV10 relaxation, 2 runs (6 atoms, 48 k-points): 13 s (2 steps) and 36 s (9 steps) on 4 vCPUs (Intel Xeon).", "Our DFT code, r²SCAN+rVV10 relaxation (6 atoms, 225 k-points, 2 steps): 12 s on 16 vCPUs (Intel Xeon).", "Our DFT code, r²SCAN+rVV10 single point with band energies, 2 runs (6 atoms, 48 k-points): 13 s (bands at 32 k-points) and 22 s (bands at 106 k-points) on 4 vCPUs (Intel Xeon).", "Our DFT code, r²SCAN+rVV10 single point with band energies (6 atoms, 36 k-points, bands at 11 k-points): 16 s on 4 vCPUs (Intel Xeon).", "Our DFT code, r²SCAN+rVV10+SOC single point with band energies (6 atoms, 36 k-points, bands at 11 k-points, with a search for the band edges over many further k-points): 1.8 min on 4 vCPUs (Intel Xeon).", "Together these used 19 vCPU-minutes."]}}